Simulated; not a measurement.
{"formula": "Ca2La2MgTi3O12", "space_group": "P1", "property": "piezoelectric response", "method": {"name": "r²SCAN, from the Berry phases and stresses of strained cells, the Born charges and the vibrations at Γ, at 0 K", "program": "dft", "known_error": "In our tests of r²SCAN on three crystals like wurtzite, d₃₃ was 2 to 20% from the measured one, and a soft crystal's coefficients, or those whose electrons' and atoms' parts largely cancel, can be much further off."}, "notes": ["The coefficients are the independent ones of one domain, in Voigt's notation, with x along a and y in the plane of a and b. e is for a held strain, and d for a free crystal. Both change sign in the inverted crystal.", "The remaining notes are on the crystal's structure and ground state.", "The gap in r²SCAN is typically 20 to 30% too narrow, by our tests."], "caution": "The crystal's structure or ground state is in some doubt; see the notes after the results.", "structure": {"cell": {"a": 5.471, "b": 5.535, "c": 7.757, "alpha": 89.87, "beta": 89.9, "gamma": 89.79}, "sites": [["Ca", "1a", 0, 0, 0], ["Ca", "1a", 0.496, 0.4152, 0.4827], ["La", "1a", 0.0098, 0.9339, 0.4813], ["La", "1a", 0.5153, 0.4963, 0.0036], ["Mg", "1a", 0.505, 0.9598, 0.2416], ["Ti", "1a", 0.0053, 0.4599, 0.244], ["Ti", "1a", 0.0151, 0.4632, 0.7406], ["Ti", "1a", 0.5139, 0.9675, 0.7452], ["O", "1a", 0.0736, 0.4408, 0.9878], ["O", "1a", 0.2115, 0.1801, 0.2764], ["O", "1a", 0.2186, 0.1783, 0.7038], ["O", "1a", 0.2862, 0.6606, 0.2832], ["O", "1a", 0.2864, 0.6674, 0.6991], ["O", "1a", 0.4233, 0.94, 0.981], ["O", "1a", 0.5734, 0.9784, 0.5029], ["O", "1a", 0.7216, 0.2417, 0.7828], ["O", "1a", 0.7271, 0.2529, 0.2081], ["O", "1a", 0.7921, 0.7446, 0.7837], ["O", "1a", 0.8045, 0.7418, 0.2008], ["O", "1a", 0.9239, 0.4716, 0.4962]], "relaxed_in": "r²SCAN", "starting_structure": "a calculated one from the Materials Project"}, "values": {"largest_longitudinal_e_C_per_m2": 4.77, "largest_longitudinal_d_pC_per_N": 22.3, "largest_shear_d_pC_per_N": 32.2, "size_of_hydrostatic_d_pC_per_N": 19.7, "largest_longitudinal_g_mV_m_per_N": 35.2, "largest_thickness_coupling_k2_percent": 12.4, "largest_shear_thickness_coupling_k2_percent": 7.9, "largest_clamped_film_e31f_C_per_m2": 4.08, "largest_harvesting_figure_GPa": 15.6, "e_C_per_m2": {"e11": 2.65, "e12": 4.35, "e13": 1.34, "e14": 1.24, "e15": -0.41, "e16": 0.2, "e21": -0.03, "e22": -0.47, "e23": -0.18, "e24": -0.57, "e25": 0.97, "e26": 2.47, "e31": -0.25, "e32": 0.08, "e33": 0.65, "e34": 0.37, "e35": 0.93, "e36": 0.04}, "d_pC_per_N": {"d11": 4.6, "d12": 18.2, "d13": -3.1, "d14": 13.5, "d15": -3.3, "d16": 6.3, "d21": 1.3, "d22": -0.5, "d23": -0.7, "d24": -4.8, "d25": 9.8, "d26": 30.7, "d31": -2.0, "d32": 0.2, "d33": 2.9, "d34": 3.6, "d35": 9.1, "d36": 0.5}}, "ground_state": {"method": "r²SCAN", "program": "dft", "energy_above_hull_meV_per_atom": 14, "magnetic_order": "none"}, "notes_on_the_results": {"notes": ["Elastic constants, with the atoms free and no field: C₁₁ = 297, C₁₂ = 95.3, C₁₃ = 115, C₂₂ = 245, C₂₃ = 98.8, C₃₃ = 297, C₄₄ = 108, C₅₅ = 103 and C₆₆ = 80.6 GPa, among others.", "The longitudinal e is largest in size along (x, y, z) = (−0.64, 0.72, 0.27), at −4.77 C/m². Of that, +0.07 comes from the electrons with the atoms held, and −4.84 from the atoms' shifts, to which the vibration at 74 cm⁻¹ (39% Ti, 35% La and 24% O, by kinetic energy) gives −3.95.", "A plate's most nearly longitudinal thickness vibration has a coupling k² of up to 12.4%, with the plate's normal along (x, y, z) = (0.70, 0.70, 0.12). Along it, the static permittivity with the cell held is 59.9, and the stiffness against stretching is 238 GPa. A shear thickness vibration's k² is up to 7.9%, with the normal along (x, y, z) = (0.13, 0.96, 0.25). Its motion is along (x, y, z) = (1.00, −0.04, −0.09), with an e of 2.60 C/m² in size and a stiffness at zero field of 82.0 GPa. The static permittivity along that normal is 109.", "In a film that its substrate holds in the plane, the transverse coefficient e₃₁,f, which is the charge on its faces for a stretch in the plane, is up to 4.08 C/m² in size, with the film's normal along (x, y, z) = (0.97, −0.08, 0.21). With that normal, e₃₁,f is +4.08 C/m² for a stretch along (x, y, z) = (0.00, 0.93, 0.36), against +0.24 for one across that. Of the +4.08, −0.07 comes from the electrons with the atoms held, and +4.15 from the atoms' shifts, to which the vibration at 74 cm⁻¹ (39% Ti, 35% La and 24% O, by kinetic energy) gives +3.79. The harvesting figure e₃₁,f²/ε is up to 15.6 GPa, with the normal along (x, y, z) = (0.99, 0.03, 0.13), where e₃₁,f is 3.98 C/m² in size and the film's relative permittivity is 114.", "In size, the largest longitudinal d is 22.3 pC/N, along (x, y, z) = (0.64, 0.76, 0.13). The largest voltage coefficient g of a plate with electrodes on its faces, which is d over the free crystal's permittivity, both along its normal, is 35.2 mV m/N, along (x, y, z) = (0.68, 0.73, 0.11). The largest shear coefficient of any cut is 32.2 pC/N in size, with the field along (x, y, z) = (0.04, 0.98, 0.21), and the shear in a plane that contains the field. The hydrostatic coefficient, which is the polarisation that an equal pressure on all sides gives, is 19.7 pC/N in size.", "The remaining notes are on the crystal's structure and ground state.", "Learned potentials relaxed some other structures of this formula and put them higher, and DFT didn't calculate them, so one may still be lower."]}, "run_times": {"this_property": ["r²SCAN DFPT Γ-point phonons, permittivity and Born charges with their ground state (20 atoms, 64 k-points, further k-points of its own for the field's response): 2.1 min on 16 vCPUs (Intel Xeon).", "r²SCAN single point with Berry-phase polarisation, 13 runs (20 atoms, 100 k-points): 7 to 36 s each on 16 vCPUs, summing to 3.9 min.", "Together these used 97 vCPU-minutes."]}}